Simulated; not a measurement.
{"formula": "RuAsP", "space_group": "Pmn2_1", "property": "point defect", "of": {"defect": "As vacancy"}, "method": {"name": "DD-RSH-CAM supercell at one k-point, with the atoms held where r²SCAN left them after a search in PBEsol, and corrected for its size", "program": "VASP 6.6.1, with our DFT code for the band gap and the permittivities, our DFT code for the step to the valence-band top, and pydefect 0.10.1 for the correction", "known_error": "This sort of defect wasn't checked systematically, but donors' levels deeper than 0.1 eV were 0.4 eV from measured ones on average, and anion vacancies' 0.2 eV. Any check of this hybrid's levels against measurement, here or in the notes, used r²SCAN's step from the supercell's highest filled level to the valence-band top. None was repeated with the hybrid's own step, which is used here. That step is calculated in our DFT code, and is taken to be the same in VASP."}, "notes": ["Charges from +3 to −1 were calculated, in a supercell of 48 atoms whose images lie 10.0 Å apart. There, at one mean-value k-point, away from Γ, VASP relaxed eleven defect structures with PBEsol, and then, with r²SCAN, the best at each charge that the defect held. A relaxation stops, often at its first step in the second functional, once it is predicted to gain under 4 meV more in the first or 8 meV in the second, and that gain is counted. One that runs out of steps may have up to 50 meV left. The size correction (after Kumagai and Oba) uses a static permittivity of 28 to 34 by axis.", "This method has missed carriers that trap themselves on low-spin Co in its oxides, so it may miss one on Ru here, and a level near a band edge may in truth be deeper."], "caution": "Some of these results are doubtful; see the notes after them.", "structure": {"cell": {"a": 2.946, "b": 6.063, "c": 5.273}, "sites": [["Ru", "2a", 0, 0.236, 0], ["As", "2a", 0, 0.6229, 0.1542], ["P", "2a", 0, 0.8838, 0.8204]], "relaxed_in": "r²SCAN", "starting_structure": "a calculated one from the Open Quantum Materials Database"}, "values": {"host_band_gap_eV": 0.77, "stable_charges": null, "transition_levels": [{"charges": "+1/0", "above_valence_band_eV": null, "below_conduction_band_eV": null}, {"charges": "0/-1", "above_valence_band_eV": 0.41, "below_conduction_band_eV": 0.36}]}, "ground_state": {"method": "r²SCAN", "program": "our DFT code", "energy_above_hull_meV_per_atom": 6, "magnetic_order": "none"}, "notes_on_the_results": {"notes": ["VASP then ran DD-RSH-CAM on four of the defect's structures and on the perfect cell, with the atoms held. Those are the states that were stable in r²SCAN or might become so, and the hybrid hasn't tested any other charge. The valence-band top is the perfect cell's highest level, moved by DD-RSH-CAM's own step from its k-point to the true top, and the gap of 0.8 eV is DD-RSH-CAM's by our DFT code. The step from the perfect cell's highest filled level to the valence-band top is 0.45 eV, by two DD-RSH-CAM runs in our DFT code on r²SCAN's structures: the perfect supercell at its one k-point, and the crystal's own cell on a k-mesh. Having only one k-point shifts that level, usually downwards through the exact exchange, and counting the step from it cancels that error. DD-RSH-CAM's share of exact exchange falls from 100% at short range to 5% at long range, which is the inverse of the crystal's electronic permittivity, and is half way between at 0.3 Å. Where a band edge is made of d levels whose shell isn't full, DD-RSH-CAM's gap can be far too wide: by 1 to 3 eV in the monoxides from MnO to NiO (Liu et al., 2020, J. Phys.: Condens. Matter 32, 015502). In our tests it is 0.7 eV too wide in TiO₂, whose shell is empty, and in LiCoO₂, whose cobalt has no moment, it is 6.5 eV where HSE06 gives 4.2.", "The study in r²SCAN has these doubts. The energy at a charge of +3 turns on whether one of its orbitals shifts with a band edge from r²SCAN to HSE06, so neither that nor its levels are settled. The closed shell at a charge of +1 came out unstable beside a stable open one, from whose structure it wasn't started. So a lower form or spin of it may have been missed, and its energy and levels aren't settled. That charge may be the lowest in mid-gap, so the energy there isn't settled. Whether a charge more positive than +1 is stable isn't known, since that turns on an energy that this method can't give. The hybrid ran only on its structures, so a level beside a charge of +1 isn't settled here either.", "A carrier is widely spread in the hybrid. In so small a cell its exchange with itself and the size correction then make its level too deep, so that isn't settled.", "As the Fermi level rises through the gap, the defect's charge seems to go from +1 to 0, then −1. (+1/0) isn't settled, and came out 0.08 eV above the valence-band top and 0.69 eV below the conduction-band bottom. (0/−1) lies 0.41 eV above the valence-band top and 0.36 eV below the conduction-band bottom.", "Counting from the valence-band top, the study from r²SCAN's energies, in HSE06's gap of 1.0 eV, has (+3/0) unsettled at 0.17 eV; (0/−1) at 0.21 eV. That puts (0/−1) 0.78 eV below HSE06's conduction-band bottom. Not all of that study's levels are settled.", "At a charge of +1, its nearest P (at first 2.37 Å away) moves about 0.3 Å outwards, and its 3 nearest Ru (at first 2.49 Å away) move about 0.1 Å outwards. At a charge of 0, with one unpaired electron and 53% of the atoms' spin on two Ru, its nearest P (at first 2.37 Å away) moves about 0.3 Å outwards, and its 3 nearest Ru (at first 2.49 Å away) move about 0.1 Å outwards. At a charge of −1, its nearest P (at first 2.37 Å away) moves about 0.3 Å outwards, and its 3 nearest Ru (at first 2.49 Å away) move about 0.1 Å outwards.", "At a charge of +1 a carrier has a wide orbital, which in so small a cell gains up to 0.12 eV too much by exchange with itself, so it may be bound that much less.", "The remaining notes are on the crystal's structure and ground state.", "In r²SCAN, a gap as narrow as this crystal's is often half the real one, or less."]}, "run_times": {"this_property": ["Our DFT code, r²SCAN DFPT permittivity and Born charges with their ground state (6 atoms, 240 k-points, further k-points of its own for the field's response): 27 s on 16 vCPUs (Intel Xeon).", "Our DFT code, RPA@r²SCAN dielectric matrix at one q-point with its ground state (6 atoms, 4 k-points, 845 empty bands, 150 eV screening cutoff): 19 s on 4 vCPUs (Intel Xeon).", "Our DFT code, DD-RSH-CAM single point (6 atoms, 225 k-points): 87 s on 16 vCPUs (Intel Xeon).", "Our DFT code, DD-RSH-CAM's screened stand-in single point with band energies (6 atoms, 225 k-points, bands at 7 k-points): 1.7 min on 16 vCPUs (Intel Xeon).", "Our DFT code, r²SCAN single point (6 atoms, 108 k-points): 7 s on 4 vCPUs (Intel Xeon).", "Our DFT code, HSE06 single point with band energies (6 atoms, 225 k-points, bands at 7 k-points): 1.9 min on 16 vCPUs (Intel Xeon).", "Our DFT code, r²SCAN single point with band energies (6 atoms, 250 k-points, bands at 4 k-points): 13 s on 4 vCPUs (Intel Xeon).", "Our DFT code, r²SCAN DFPT Γ-point phonons, permittivity and Born charges with their ground state (6 atoms, 240 k-points, further k-points of its own for the field's response): 24 s on 16 vCPUs (AMD EPYC).", "pydefect, finite-size charge corrections, 16 runs: 2 to 3 s each on 4 vCPUs, summing to 34 s.", "Our DFT code, DD-RSH-CAM single point of the perfect supercell for the step to the valence-band top (48 atoms, 1 k-point): 10 s on 16 vCPUs (Intel Xeon).", "Our DFT code, DD-RSH-CAM single point with band edges for the step to the valence-band top (6 atoms, 180 k-points): 22 s on 16 vCPUs (Intel Xeon).", "Its runs, timed or not, include those on the perfect crystal, and the semilocal search for the defect's structures."]}}